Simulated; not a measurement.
{"formula": "C4H5N3I2", "space_group": "P-1", "property": "effective masses", "method": {"name": "r²SCAN+rVV10 without spin–orbit coupling or phonons, as the bare bands' conductivity masses, averaged over each edge's carriers at 300 K", "program": "The DFT code and BoltzTraP2 26.3.1"}, "notes": ["A carrier's mass is the harmonic mean over directions.", "The distance to the next band is the least at one k-point, among the states within 0.1 eV of the edge.", "Spin–orbit coupling on its heavy atoms can change the masses markedly.", "Coordinates of k are in the reciprocal axes of the conventional cell.", "The remaining notes are on the crystal's structure and ground state.", "In a crystal of molecules, the gap in r²SCAN+rVV10 was typically 35 to 45% narrower than by G₀W₀ in our tests."], "caution": "Some of these results are doubtful; see the notes after them.", "values": {"electron_mass_mₑ": 1.1, "electron_masses_by_direction_mₑ": {"at 17° from a": 0.5, "at 17° from the normal to the ac plane": 1.7, "normal to the ab plane": 38}, "electron_density_of_states_mass_mₑ": 2.7, "effective_density_of_conduction_states_at_300_K_per_cm3": 1.1e+20, "conduction_bottom_at": "zone-boundary point k = (0.5, 0.5, 0)", "distance_to_the_next_conduction_band_eV": 0.0, "hole_mass_mₑ": 3.9, "hole_masses_by_direction_mₑ": {"at 10° from [10−1]": 1.9, "at 19° from b": 6.0, "at 13° from [1−11]": 19}, "hole_density_of_states_mass_mₑ": 6.2, "effective_density_of_valence_states_at_300_K_per_cm3": 3.9e+20, "valence_top_at": "near k = (0.36, 0.59, 0.36)", "distance_to_the_next_valence_band_eV": 0.1}, "structure": {"cell": {"a": 7.202, "b": 7.403, "c": 7.956, "alpha": 82.43, "beta": 81.03, "gamma": 67.89}, "sites": [["C", "2i", 0.0866, 0.064, 0.2745], ["C", "2i", 0.1092, 0.8005, 0.7209], ["C", "2i", 0.2432, 0.4337, 0.7048], ["C", "2i", 0.2707, 0.3434, 0.886], ["H", "2i", 0.131, 0.3284, 0.9495], ["H", "2i", 0.194, 0.3498, 0.6306], ["H", "2i", 0.3138, 0.4331, 0.9595], ["H", "2i", 0.3816, 0.4475, 0.6372], ["H", "2i", 0.389, 0.1986, 0.8853], ["N", "2i", 0.0886, 0.6295, 0.7055], ["N", "2i", 0.105, 0.3442, 0.2992], ["N", "2i", 0.212, 0.1572, 0.2874], ["I", "2i", 0.1731, 0.7672, 0.2573], ["I", "2i", 0.3818, 0.8341, 0.7184]], "relaxed_in": "r²SCAN+rVV10", "starting_structure": "a measured one from the Crystallography Open Database"}, "ground_state": {"method": "r²SCAN+rVV10", "program": "dft", "energy_above_hull_meV_per_atom": 389, "magnetic_order": "none"}, "notes_on_the_results": {"on_the_method": {"known_error": "We have no test on crystals of molecules or on bands as narrow as its holes', whose masses depend strongly on the functional, and whose real carriers often hop as small polarons."}}, "run_times": {"this_property": ["r²SCAN+rVV10 single point with band energies, 6 runs (28 atoms, 24 k-points): from 9 s (bands at 1 k-point) to 60 s (bands at 320 k-points) on 16 vCPUs, summing to 2.6 min.", "BoltzTraP2, band interpolation and Boltzmann transport (28 atoms, 6 bands, 608 irreducible k-points): 7 s on 4 vCPUs (AMD EPYC).", "Together these used 43 vCPU-minutes."]}}